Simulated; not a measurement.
{"formula": "Rb2TeI6", "space_group": "Fm-3m", "property": "relaxed structure and ground state", "method": {"name": "rev-vdW-DF2", "program": "VASP 6.6.1", "in_general": "The crystal is relaxed with density functional theory in VASP, a plane-wave PAW code, using rev-vdW-DF2, a nonlocal van der Waals functional, with spin. DFT starts from a learned potential's guess (PET-MAD or PET-OMat) where that lies near the starting structure, and from the starting structure too where the guess goes far. A few collinear magnetic orders are tried wherever a moment survives, and the relaxation keeps the starting symmetry unless such an order lowers it. All this is at 0 K, for perfectly ordered crystals, without zero-point energy, spin–orbit coupling or a Hubbard U. VASP gives the energies, forces and stresses, and our own optimiser moves the atoms and the cell, with the stress corrected for the finite cutoff.", "caveats": ["Spin–orbit coupling, which is left out, may narrow this gap. In our tests on 207 iodides, pooled over methods from PBE and r²SCAN to hybrids and G₀W₀, it took 0.2 eV off the gap in the median, and up to 0.5."]}, "structure": {"cell": {"a": 11.587}, "sites": [["Rb", "8c", 0.25, 0.25, 0.25], ["Te", "4a", 0, 0, 0], ["I", "24e", 0.2547, 0, 0]], "relaxed_in": "rev-vdW-DF2", "starting_structure": "a calculated one from the Materials Cloud three-dimensional crystals database, as copied in the data set Massive Atomic Diversity", "before_relaxation": {"space_group": "Fm-3m", "cell": {"a": 11.494}, "sites": [["Rb", "8c", 0.25, 0.25, 0.25], ["Te", "4a", 0, 0, 0], ["I", "24e", 0.2546, 0, 0]]}}, "values": {"volume_Å3_per_atom": 43.21, "density_g_per_cm3": 4.53, "formation_energy_eV_per_atom": -0.778, "band_gap_eV": 1.04, "least_direct_gap_eV": 1.44, "magnetic_order": "none"}, "notes_on_the_results": {"notes": ["Relaxed Rb₂TeI₆: space group Fm-3m, 9 atoms in the primitive cell, 43.21 Å³ per atom, 4.53 g/cm³", "Neighbours: Rb has 12 I at 4.10 Å [RbI₁₂ cuboctahedron]. Te has 6 I at 2.95 Å [TeI₆ octahedron]. I has 1 Te at 2.95 Å and 4 Rb at 4.10 Å.", "Formation energy: −0.778 eV per atom, from bcc Rb (space group Im-3m), trigonal Te (space group P3_121) and solid I₂ (space group Cmce).", "Magnetism: no moments survive from a start with parallel spins.", "Band gap (rev-vdW-DF2): 1.04 eV, indirect, from Γ to L. The least direct gap is 1.44 eV, at L. Spin–orbit coupling, which is left out, may narrow this gap. In our tests on 207 iodides, pooled over methods from PBE and r²SCAN to hybrids and G₀W₀, it took 0.2 eV off the gap in the median, and up to 0.5."]}, "run_times": {"this_calculation": ["VASP, rev-vdW-DF2 single point (9 atoms, 16 k-points, spin-polarised, light settings): 35 s on 16 vCPUs (AMD EPYC).", "The learned potential PET-OMat, finite-difference Hessian to precondition DFT's relaxation, 2 runs (9 atoms): 10 to 11 s each on 4 vCPUs (AMD EPYC).", "VASP, rev-vdW-DF2 relaxation, 2 runs (9 atoms): 1.8 min (4×4×4 k-mesh, 3 steps) and 2.0 min (16 k-points, 4 steps) on 16 vCPUs (AMD EPYC).", "VASP, rev-vdW-DF2 single point with band energies (9 atoms, 3×3×3 k-mesh, bands at 35 k-points): 1.7 min on 16 vCPUs (Intel Xeon).", "Together these used 1.7 vCPU-hours."]}}